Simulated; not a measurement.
{"film": "amorphous In–Zn oxide (In:Zn = 1:5)", "defect": "one F in place of an O", "series": "F atoms in place of O in amorphous In–Zn oxide (In:Zn = 1:5), from site to site", "method": "Plane-wave PAW DFT in our DFT code, at the one k-point (¼, ¼, ¼) and at the film's own fixed lattice. r²SCAN found the structures, with the middle of a smooth cutoff at 330 eV in the searches and then at 540 eV. HSE06, DD-PBE0 and HISS are single points at those structures, at 510 eV. DD-PBE0 has 1/ε∞ = 0.253 of exact exchange, by the film's calculated ε∞, and HISS is a double range-separated hybrid. An even number of electrons was relaxed without spin, and then tested for a lower magnetic state in r²SCAN, but not in the hybrids. \"HSE06, relaxed\" is no single point, but has each structure converged again in HSE06. At each charge DFT relaxed starting structures about the site. Where a first round of those gave a form of the wanted sort, with an even number of electrons, a learned potential proposed more. The lowest form of that sort was taken, which needn't be the lowest in the cell. Where hops were searched, it then settled, step by step, into any lower minimum that it reaches with its charge kept, either over less than 0.2 eV or, if that minimum is no hop away, by a way no higher than its lowest hop. The film wasn't annealed about it. At +1 it's the ion F⁻ at the chosen O's site, or within 2.5 Å of it. At −1, r²SCAN searched for a form that traps two further electrons on metals, of which one lies within 4.2 Å of that site or of the ion. Where there is none, or the level (+1/−1) lies over the conduction edge, it's a shallow donor as far as this search shows, and any such trap is at most metastable. Its starts had the ion at or beside its site, so that form and level are for an ion that has had no time to diffuse away. Parting into a neutral vacancy and a distant ion is often lower, and is estimated apart, where both were calculated. That adds the vacancy's formation energy to that of the added ion that is its cell's lowest in r²SCAN, with no interaction or barrier. Charge 0 wasn't searched, since all three traps of one electron that we tested gave it to the band in a larger cell. A formation energy has the Fermi level at the same method's conduction edge, counts F from ½F₂ and O from ½O₂ at rest, and has Kumagai and Oba's correction for a charge's images. A level (q/q′) is the Fermi level at which those charges' lowest forms tie. Unless they say otherwise, levels are counted from the same method's conduction edge in the perfect cell, with its atoms at rest, so a positive one is in the band. The valence edge is that cell's highest filled level, and a level under it means that the holes would rather be in the band. Two charges' forms may lie at different places, and what is calculated from both then includes the energy of that move. The edges are from a 2×2×2 mesh through Γ. Electrons that spread over more than a quarter of the atoms are the band's, and give no value. Atoms' charges and spins, lengths and harmonic wavenumbers are r²SCAN's, the last with all but the defect's own atoms held. A free energy adds the ideal gases, those atoms' modes and an O₂'s spin states, less the chosen O's three modes for each O of the film that those atoms include or replace, and no other change in the film's vibrations or edges. To see whether the glass itself had relaxed, each of r²SCAN's forms was undone and relaxed, which can miss a gain. A form one hop away wasn't, and may include one. It's the end of a hop that was recorded, and others may end lower. In, Ga and Zn count as bonded to O, F or N within 2.65, 2.35 and 2.5 Å, and to Cl within 0.35 more. Two anions are bonded within 2.1 Å, or 2.3 with Cl. A metal's count of O leaves out an added O₂. Its bond to O is broken or made if it passes that length by 0.15 Å on both sides. Coordinates are in Å from the middle of the defect's anions, or from the O that has most of a lone hole, as are a form's distances to the chosen site and to other forms. The film's change leaves out any atom that is added or taken out, with its bonds.", "film's_making": "The film is modelled by 6 cubic, periodic and stoichiometric cells of 150 atoms, with no surface and no hydrogen of their own. A learned potential cooled each from a melt, at 30 K/ps from 1,900 to 700 K, at no pressure. Most compositions were cooled more slowly, but those like this one then tend to crystallise. 2 more of this film's cells were dropped for beginning to crystallise. r²SCAN relaxed the cells to zero pressure, though a cube keeps a shear stress of about 1 GPa, and aged them: it put a vacancy (neutral, and +2) or a proton at each O, or a hydride beside each metal atom, relaxed, undid that and relaxed again, and kept any form that was over 0.04 eV lower with no O–O or metal–metal bond. A wider search can still find lower ones. A sputtered or ALD film isn't made so, and its structure may differ.", "known_errors": "At 30 sites of ten such defects in three compositions, r²SCAN's search was repeated with up to twice the starts and other random shakes. Of their 55 forms, 51 kept their energy within 0.05 eV. The other four differed by 0.3 to 0.5 eV (20 to 35% of r²SCAN's mean gap), two each way, so a search can miss a lower form. The two that fell were among the five traps beside F or Cl, so the level (+1/−1) may well be too high, there by 0.15 eV. In cells four times as large, relaxed again in r²SCAN at the lower cutoff and with no new search, 55 formation energies moved by 0.13 eV, and 39 levels by 0.12 (root mean squares; both about 9% of that gap). Those of charged added O, of two holes and of two trapped electrons moved by up to 0.5. At the same structures, 16 r²SCAN levels differed in VASP by 0.04 eV, and 47 formation energies by 0.08 (root mean squares; 3 and 6% of that gap). From each method's conduction edge, 27 two-electron levels of added O, and of N, F or Cl in an O's place, lay on average 0.60 eV higher in r²SCAN than in the RPA with G₀W₀'s edge, and 0.42 higher in HSE06 (20 and 14% of G₀W₀'s gap). DD-PBE0's and HISS's differed from the RPA's by 2 and 4% of it (root mean squares).", "lab_check": "No energy or level of this defect in an amorphous film was compared with a measurement, so those and their trends with composition are unchecked. In crystals, the enthalpies of making ZnF₂ and GaF₃ from their metals' oxides and F₂, with O₂ given off, were compared with measured ones, at 298 K and with r²SCAN's harmonic modes. HSE06's were 2.5% off (0.05 eV for each F; a root mean square), within our bar of 0.2 eV, r²SCAN's and DD-PBE0's 3%, and HISS's 6%. In crystalline In₂O₃ and ZnO, r²SCAN's search found no form that traps further electrons. That agrees with measured films of In₂O₃ and (Mg,Zn)O, in which F is a shallow donor, though most of their F gives no carrier. HSE06's gap of amorphous InGaZnO₄ is 21% under measured ones, and DD-PBE0's and HISS's are 8 to 9% over.", "cell": {"atoms": "In12 Zn60 O78", "side_Å": 12.31, "film's_density_g/cm³": 5.92}, "site": "cell 1, site 141 (In2Zn), an O that was chosen at random, apart from its cell's others, though its defect then led to a lower form of the cell", "that_O_in_the_perfect_film": {"its_metals_(and_how_many_O_each_has)": "Zn at 1.98 Å (4 O), In at 2.09 Å (5 O), In at 2.10 Å (5 O)", "Bader_charge_e": -1.3, "electron's_potential_energy_over_the_mean_at_O_eV": 0.58, "atoms_within_3.5_Å_of_it_xyz": "O 0.00 0.00 0.00; Zn -1.54 0.27 -1.21; In 1.51 1.43 0.24; In -0.08 -2.10 0.11; O -2.00 -1.70 -1.05; O 0.36 -1.76 2.33; O -2.69 1.22 0.11; Zn -1.63 2.03 1.43; Zn 0.58 0.02 2.93; O 0.09 2.88 0.91; O 1.78 -2.43 -0.81; O 2.10 0.92 2.19; O 1.64 2.10 -1.73; O -0.93 0.72 -3.13; O 3.35 0.31 -0.32"}, "cell's_gap_eV": {"r²SCAN": 0.92, "HSE06": 2.05, "DD-PBE0": 2.77, "HISS": 2.92, "HSE06, relaxed": 2.09}, "calculated_static_permittivity_in_the_correction": 12.1, "charges": [{"charge": "+1", "starting_structures": "26", "it_is": "a fluoride ion", "its_anions": [{"atom": "F", "its_metals_(and_how_many_O_each_has)": "Zn at 2.13 Å (4 O), In at 2.36 Å (5 O), In at 2.39 Å (5 O)", "Bader_charge_e": -0.82}], "from_the_chosen_site_Å": 0.24, "film's_change": {"furthest_move": "In by 0.37 Å", "bonds_made": "1 In–O"}, "atoms_within_3.5_Å_xyz": "F 0.00 0.00 0.00; Zn -1.79 0.25 -1.13; In 1.56 1.72 0.47; In -0.27 -2.37 0.15; O -2.08 -1.70 -0.86; O 0.17 -1.74 2.34; O 1.62 -2.40 -0.70; O 1.47 2.13 -1.55; O -2.78 1.16 0.29; O -0.11 2.85 1.09; Zn 0.41 -0.01 3.07; O 1.92 0.93 2.37; O 3.19 0.35 -0.15; Zn -1.84 2.05 1.66; O -1.09 0.70 -2.96", "its_own_atoms'_wavenumbers_cm⁻¹": [267, 223, 162], "formation_energy_eV": {"r²SCAN": -1.91, "HSE06": -1.64, "DD-PBE0": -1.33, "HISS": -1.27, "HSE06, relaxed": -1.62}, "of_which_the_images'_correction_in_r²SCAN_eV": 0.12, "to_add_for_a_free_energy_eV": {"against": "1 bar of F₂ and 0.2 bar of O₂", "100 °C": -0.08, "250 °C": -0.11, "400 °C": -0.14}}, {"charge": "−1", "starting_structures": "44, of which 30 shared their charge with a band, or had no bond to hold it", "it_is": "a fluoride ion, with two electrons trapped near it", "its_anions": [{"atom": "F", "its_metals_(and_how_many_O_each_has)": "Zn at 2.05 Å (4 O), In at 2.20 Å (5 O)", "Bader_charge_e": -0.81}], "trapped_electrons": {"of_the_highest_filled_level": "In with 4 O has 23% (and gains 0.74 e), Zn with 4 O has 9% (and gains 0.13 e)", "closest_of_those_metals": "In–Zn at 3.01 Å, against 3.56 in the perfect film"}, "from_the_chosen_site_Å": 0.45, "film's_change": {"furthest_move": "O by 1.66 Å", "move_over_0.5_Å": "2 O and 1 In", "bonds_broken": "1 In–O and 1 Zn–O", "bonds_made": "1 In–O and 2 Zn–O"}, "atoms_within_3.5_Å_xyz": "F 0.00 0.00 0.00; Zn -1.75 0.42 -0.98; In -0.30 -2.17 0.27; O -2.16 -1.51 -0.73; O 0.14 -1.45 2.51; O -2.60 1.38 0.50; O 1.57 -2.55 -0.49; O 1.48 2.35 -1.40; Zn 0.50 0.32 3.09; O -1.10 0.96 -2.81; In 1.95 2.43 0.63; Zn -1.63 2.39 1.70; O 2.02 1.29 2.39; Zn 0.35 -0.13 -3.41; In 3.14 -1.32 0.45; O 0.06 3.24 1.22; Zn 2.98 0.89 -1.58", "its_own_atoms'_wavenumbers_cm⁻¹": [298, 286, 140], "trapped_electrons'_Kohn–Sham_level_from_the_conduction_edge_eV": {"r²SCAN": 0.29, "HSE06": -0.18, "DD-PBE0": -0.83, "HISS": -0.54}, "formation_energy_eV": {"r²SCAN": -0.39, "HSE06": -0.6, "DD-PBE0": -0.91, "HISS": -0.81}, "of_which_the_images'_correction_in_r²SCAN_eV": 0.08, "to_add_for_a_free_energy_eV": {"against": "1 bar of F₂ and 0.2 bar of O₂", "100 °C": -0.07}}], "between_the_charges'_forms_in_r²SCAN_Å": {"+1 and −1": 0.3}, "levels_from_the_conduction_edge_eV": {"(+1/−1)": {"r²SCAN": 0.76, "HSE06": 0.52, "DD-PBE0": 0.21, "HISS": 0.23}}, "stablest_of_these_charges_at_the_conduction_edge,_before_any_hop": {"r²SCAN": "+1", "HSE06": "+1", "DD-PBE0": "+1", "HISS": "+1"}, "those_methods_agree_on_it": true, "notes": ["Adding this defect and undoing it lowered the cell by 0.99 eV in r²SCAN, so the search began again from the lower cell, in which the chosen O may have moved, and all values are counted from that.", "At charge −1, in r²SCAN and HSE06, the highest filled level lies over the conduction edge or within 0.3 eV of it, so in a larger cell the band may take its electrons.", "At charge −1, relaxing in HSE06 led to another structure, with a move of 0.7 Å, so that has no value.", "At charge −1, the film doesn't go back once the defect is undone, but in r²SCAN stays 0.30 eV over where it began.", "In r²SCAN, HSE06, DD-PBE0 and HISS it's a shallow donor here, unless the ion can leave its site behind, and this form at −1 is at most metastable."], "note_on_the_runs": "A run of rough relaxations has up to four, with the time of all and the steps of the longest.", "run_times": ["rough r²SCAN relaxations of a search, in our DFT code, 70 runs (150 atoms): 91 to 2,045 s each on 4 vCPUs (AMD EPYC, Intel Xeon).", "relaxations with a learned potential, and not DFT, 2 runs (150 atoms): 5 to 6 s each on one shared H100.", "r²SCAN relaxation and single point, in our DFT code, 4 runs (150 atoms): 125 to 318 s each on 8 vCPUs (AMD EPYC, Intel Xeon).", "single points in HSE06, DD-PBE0, HISS, with the search for lower states, in our DFT code, 3 runs (150 atoms): 36 to 47 s each on one H100.", "HSE06 relaxation and single point, in our DFT code, 3 runs (150 atoms): 20 to 28 s each on one H100.", "r²SCAN force constants by finite differences, in our DFT code, 3 runs (150 atoms): 129 to 338 s each on 8 vCPUs (AMD EPYC, Intel Xeon).", "the molecule F₂ in each method, with its modes, in our DFT code (2 atoms): 143 s on 8 vCPUs (AMD EPYC).", "the molecule O₂ in each method, in our DFT code (2 atoms): 44 s on one H200.", "rough r²SCAN relaxations of a search, in our DFT code (150 atoms): 7 s on one H200.", "single points in r²SCAN, HSE06, DD-PBE0, HISS, with the search for lower states, in our DFT code (150 atoms): 102 s on one H100.", "single points in HSE06, with the search for lower states, in our DFT code (150 atoms): 40 s on one H100.", "r²SCAN relaxation and single point, in our DFT code (150 atoms): 10 s on one H200."]}